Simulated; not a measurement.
{"formula": "CuZrF6", "space_group": "I4/mmm", "property": "relaxed structure and formation energy", "method": {"name": "r²SCAN", "program": "dft", "known_error": "On oxides and halides in our tests, it missed measured formation enthalpies by 0.07 eV per atom and volumes by 1% on average. Its competing phases and elements may have used any of our builds. Put on one zero, their energies agreed within 0.13 meV per atom in nine of ten, but about one magnetic run in fifty ended in another state."}, "notes": ["A learned potential took the relaxation's first steps, and DFT finished it. No distortion of lower symmetry was looked for, except any that an order of spins or orbitals brings, so the crystal may be unstable against one.", "The hull is built from a list of measured and predicted phases of these elements, in the same method. Most of those were relaxed by a learned potential and then loosely by DFT, which in a few left the potential's cell as it was.", "In our tests the cohesive energies of 22 transition metals missed by 0.4 eV per atom on average, and a compound carries its elements' errors in proportion.", "A label such as F1 counts that element's sites, in the structure's order.", "The formation energy is relative to fcc Cu, ω-Zr (lower in r²SCAN than its usual form) and F₂ molecules.", "r²SCAN can choose the wrong magnetic order, or give one to a crystal that really has none."], "caution": "Some of these results are doubtful; see the notes after them.", "structure": {"cell": {"a": 5.584, "c": 8.371}, "sites": [["Cu", "2a", 0, 0, 0], ["Zr", "2b", 0, 0, 0.5], ["F", "4e", 0, 0, 0.2632], ["F", "8h", 0.2433, 0.2433, 0]], "relaxed_in": "r²SCAN", "before_relaxation": {"source": "a calculated one from the Materials Project", "space_group": "Fm-3m", "cell": {"a": 8.017}, "sites": [["Cu", "4a", 0, 0, 0], ["Zr", "4b", 0.5, 0.5, 0.5], ["F", "24e", 0.249, 0, 0]]}}, "values": {"formation_energy_eV_per_atom": -3.165, "energy_above_hull_meV_per_atom": 51, "cohesive_energy_eV_per_atom": 5.02, "band_gap_eV": 0.87, "gap_is_direct": false, "least_direct_gap_eV": 0.94, "density_g_per_cm3": 3.42, "volume_Å3_per_atom": 16.32, "magnetic_order": "ferromagnetic", "kind_of_order_is_decided_in_this_method": false, "net_moment_μB_per_formula_unit": 1.0, "dimensions_of_bonding": 3, "is_polar": false, "nearest_neighbours_Å": {"Cu–F": 1.92, "Zr–F": 1.98}, "neighbours": {"Cu": "6 F (4 at 1.92 and 2 at 2.20 Å) [CuF₆ octahedron, uneven bonds]", "Zr": "6 F (2 at 1.98 and 4 at 2.03 Å) [ZrF₆ octahedron]", "F1": "1 Zr at 1.98 Å and 1 Cu at 2.20 Å (Zr–F–Cu 180°)", "F2": "1 Cu at 1.92 Å and 1 Zr at 2.03 Å (Cu–F–Zr 180°)"}, "shortest_distances_of_other_pairs_Å": {"Cu–Zr": 3.95}, "lowest_mixture_of_other_formulas": [{"formula": "ZrF4", "space_group": "P2_1/c", "share_of_atoms": 0.625, "formation_energy_eV_per_atom": -4.045, "structure_is_from": "the Materials Project"}, {"formula": "CuF2", "space_group": "P2_1/c", "share_of_atoms": 0.375, "formation_energy_eV_per_atom": -1.833, "structure_is_from": "the Materials Project"}], "energy_above_that_mixture_meV_per_atom": 51}, "notes_on_the_results": {"notes": ["The crystal's relaxation began in space group Fm-3m with 8 atoms in the primitive cell, and didn't keep that symmetry.", "Through its 6 F, Cu shares corners with 6 Zr. Through its 6 F, Zr shares corners with 6 Cu.", "Another structure of this formula, one from the Materials Project in space group P-1, lies 6 meV per atom below the crystal. That structure has a formation energy of −3.171 eV per atom and 14.3 Å³ per atom, and is listed with 8 atoms in its primitive cell. On its own mesh of k-points, that structure's gap is 1.0 eV in r²SCAN (a full calculation may find another magnetic order, and a gap that differs by about 1 eV).", "The magnetic order is undecided, since the lowest states are too close to rank with confidence.", "The band gap is indirect, from the zone-boundary point k = (0.5, 0, 0.5) to Γ. Both edges of the gap belong to the minority spin. The least direct gap within one spin lies at a point near k = (0, 0, 0.55). Here k is in the reciprocal axes of the conventional cell.", "Without a U, the gap in r²SCAN of a compound with moments on an open d shell can be several times too narrow."]}, "run_times": {"relaxation_and_ground_state": ["The learned potential PET-MAD, first guess at the structure, which DFT may not use (8 atoms): 13 s on 4 vCPUs (AMD EPYC).", "r²SCAN single point, 21 runs: from 5 s (8 atoms, 4×4×4 k-mesh, spin-polarised) to 27 s (16 atoms, 150 k-points, spin-polarised) on 4 vCPUs (AMD EPYC), summing to 3.8 min.", "r²SCAN single point (32 atoms, 54 k-points, spin-polarised, light settings): 11 s on 16 vCPUs (AMD EPYC).", "r²SCAN relaxation, 3 runs (spin-polarised): from 7 s (8 atoms, 7×7×7 k-mesh, 4 steps) to 32 s (32 atoms, 5×5×5 k-mesh, 5 steps) on 16 vCPUs (AMD EPYC), summing to 56 s.", "r²SCAN relaxation (8 atoms, 5×5×5 k-mesh, spin-polarised, 7 steps): 17 s on 4 vCPUs (AMD EPYC).", "r²SCAN single point with band energies (8 atoms, 7×7×7 k-mesh, bands at 108 k-points, spin-polarised): 8 s on 16 vCPUs (AMD EPYC).", "r²SCAN single point with band energies (8 atoms, 7×7×7 k-mesh, bands at 14 k-points, spin-polarised): 15 s on 4 vCPUs (AMD EPYC).", "Together these used 38 vCPU-minutes."]}}